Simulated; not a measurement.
{"formula": "Ba6Sr5", "space_group": "Immm", "property": "a calculation that gave no result", "of": {"calculation": "the analysis of the Fermi level", "settings": {"has_empty_d": true}}, "method": {"name": "the analysis of the Fermi level, for the crystal as relaxed in r²SCAN", "program": "dft"}, "caution": "The crystal's structure or ground state is in some doubt; see the notes after the results.", "structure": {"cell": {"a": 7.014, "b": 11.261, "c": 17.628}, "sites": [["Ba", "4g", 0, 0.3122, 0], ["Ba", "8l", 0, 0.1971, 0.3533], ["Sr", "2b", 0, 0.5, 0.5], ["Sr", "4i", 0, 0, 0.1397], ["Sr", "4j", 0.5, 0, 0.2825]], "relaxed_in": "r²SCAN", "starting_structure": "a calculated one from the Alexandria database"}, "ground_state": {"method": "r²SCAN", "program": "dft", "energy_above_hull_meV_per_atom": 55, "magnetic_order": "antiferromagnetic"}, "notes_on_the_results": {"notes": ["The DFT code has no result, since this run didn't finish.", "The remaining notes are on the crystal's structure and ground state.", "Only some starts reach its moments, and DFT often gives such a metal moments that the real one lacks, so this one's may not be real.", "In its magnetic order, a distortion strains the crystal by up to 0.2% and shifts atoms by up to 0.05 Å, which is averaged out in the structure that is given."]}, "run_times": {"this_calculation": ["r²SCAN single point with density of states, with its SCF unconverged, 2 runs (44 atoms, 4×4×4 k-mesh, 7×7×7 k-mesh for the density of states, spin-polarised): 80 min to 3.0 h each on 32 vCPUs (Intel Xeon).", "r²SCAN single point with density of states, out of memory (44 atoms, 4×4×4 k-mesh, 7×7×7 k-mesh for the density of states, spin-polarised): 2 s on 32 vCPUs (Intel Xeon).", "Together these used 139 vCPU-hours."]}}